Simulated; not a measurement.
{"formula": "LaPd3Se4", "space_group": "Pm-3n", "property": "relaxed structure and formation energy", "method": {"name": "r²SCAN", "program": "dft", "known_error": "On compounds other than oxides and halides in our tests, it missed measured formation enthalpies by 0.06 eV per atom and volumes by 1.6% on average. Its competing phases and elements may have used any of our builds. Put on one zero, their energies agreed within 0.13 meV per atom in nine of ten, but about one magnetic run in fifty ended in another state."}, "notes": ["A learned potential took the relaxation's first steps, and DFT finished it. No distortion of lower symmetry was looked for, except any that an order of spins or orbitals brings, so the crystal may be unstable against one.", "The hull is built from a list of measured and predicted phases of these elements, in the same method. Most of those were relaxed by a learned potential and then loosely by DFT, which in a few left the potential's cell as it was.", "In our tests the cohesive energies of 22 transition metals missed by 0.4 eV per atom on average, and a compound carries its elements' errors in proportion.", "The states at the Fermi level are averaged over about 0.1 eV.", "Our list of phases has no other structure of this formula, so none was compared."], "values": {"formation_energy_eV_per_atom": -0.995, "energy_above_hull_meV_per_atom": 0, "cohesive_energy_eV_per_atom": 4.29, "band_gap_eV": 0.0, "states_at_fermi_level_per_eV_per_atom": 0.41, "unenhanced_sommerfeld_coefficient_mJ_per_K2_per_mol_of_atoms": 0.97, "density_g_per_cm3": 7.25, "volume_Å3_per_atom": 22.17, "magnetic_order": "none", "dimensions_of_bonding": 3, "is_polar": false, "nearest_neighbours_Å": {"Pd–Se": 2.5, "La–Se": 3.07}, "neighbours": {"La": "8 Se at 3.07 Å [LaSe₈ cube]", "Pd": "4 Se at 2.50 Å [PdSe₄ square]", "Se": "3 Pd at 2.50 Å and 2 La at 3.07 Å"}, "shortest_distances_of_other_pairs_Å": {"Pd–Pd": 3.54, "La–Pd": 3.96}, "lowest_mixture_of_other_formulas": [{"formula": "Pd17Se15", "space_group": "Pm-3m", "share_of_atoms": 0.595, "formation_energy_eV_per_atom": -0.375, "structure_is_from": "the Materials Project"}, {"formula": "La2Se3", "space_group": "Pnma", "share_of_atoms": 0.312, "formation_energy_eV_per_atom": -2.348, "structure_is_by_analogy": true}, {"formula": "Pd7Se4", "space_group": "P2_12_12", "share_of_atoms": 0.093, "formation_energy_eV_per_atom": -0.302, "structure_is_from": "the Materials Project"}], "energy_above_that_mixture_meV_per_atom": -10}, "structure": {"cell": {"a": 7.079}, "sites": [["La", "2a", 0, 0, 0], ["Pd", "6c", 0.25, 0, 0.5], ["Se", "8e", 0.25, 0.25, 0.25]], "relaxed_in": "r²SCAN", "before_relaxation": {"source": "a calculated one, made by putting other elements into a structure from the Materials Project or the Crystallography Open Database and relaxing it with the learned potential PET-OMat", "space_group": "Pm-3n", "cell": {"a": 7.113}, "sites": [["La", "2a", 0, 0, 0], ["Pd", "6c", 0.25, 0, 0.5], ["Se", "8e", 0.25, 0.25, 0.25]]}}, "notes_on_the_results": {"notes": ["Through its 8 Se, La shares edges with 12 Pd, and corners with 8 La. Through its 4 Se, Pd shares edges with 4 La, and corners with 8 Pd (Pd–Se–Pd 120°).", "The formation energy is relative to double hcp La, fcc Pd (ferromagnetic in r²SCAN, unlike the real metal; the moments lower that metal by about 10 meV per Pd atom) and trigonal Se.", "The relaxed crystal is itself among the listed phases, one built by analogy with a form of LaPd₃S₄.", "No lower state came from starting with parallel spins. The first, coarse run had moments, which died in the relaxation."]}, "run_times": {"relaxation_and_ground_state": ["The learned potential PET-MAD, first guess at the structure, which DFT may not use (16 atoms): 10 s on 4 vCPUs (Intel Xeon).", "r²SCAN single point, 5 runs (16 atoms): from 6 s (5×5×5 k-mesh, light settings) to 35 s (32 k-points, spin-polarised) on 4 vCPUs, summing to 93 s.", "r²SCAN relaxation (16 atoms, 108 k-points, spin-polarised, 5 steps): 24 s on 4 vCPUs (AMD EPYC 9R45).", "r²SCAN relaxation (16 atoms, 108 k-points, spin-polarised, 4 steps): 18 s on 16 vCPUs (AMD EPYC).", "r²SCAN single point with band energies, 2 runs (16 atoms, 128 k-points, bands at 48 k-points): 34 to 35 s each on 4 vCPUs (Intel Xeon).", "Together these used 18 vCPU-minutes."]}}